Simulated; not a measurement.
{"material": "amorphous Ge₂₈As₁₀Se₅₃S₉", "family": "infrared chalcogenide glasses", "design": {"base": "Se", "second": "As", "second_percent": 10, "third": "S", "third_percent": 9, "fourth": "Ge", "fourth_percent": 28}, "nominal_atomic_percent": {"As": 10.0, "Ge": 28.0, "S": 9.0, "Se": 53.0}, "method": "One cell of this glass, which learned potentials quenched from the melt and DFT then relaxed. One cell's values scatter about the glass's. The melts were cooled under a load, which was chosen to bring six trial glasses near their measured densities. So fast a quench leaves more disorder than a real glass has, and the composition may really crystallise or unmix. VASP then calculated the cells in r²SCAN+rVV10 at one k-point, without spin. A cell counts as relaxed if no force is over 0.15 eV/Å. A learned potential proposes how the ions follow a strain or a field, and directions in which it slides are pinned. That can leave one cell's modulus a fifth too high. The moduli are Voigt's averages, an upper bound. Neighbours are counted within 0.4 Å of the sum of their covalent radii but not across four-membered rings, and their means are over the atoms. The mean bond length averages each kind of bond's median. The formation energy is from the elements' crystals and molecules, whose runs had their own cutoff and k-meshes, with no correction. The electrons' responses are plain r²SCAN's. The spectrum is of independent electrons on a finer mesh, with the empty bands raised by HSE06's shift. Tauc's line is fitted where α is 100,000 to 400,000 per cm. The index is at 1550 nm, from that spectrum alone. The index leaves out the defects' absorption, below the Tauc gap or under 0.25 eV in r²SCAN. A nearly gapless cell's index can be a fifth from the others'.", "check_against_measurements": {"summary": "Against measurements on chalcogenide films and glasses, this method's mean error, and its root-mean-square error in a change, were: density 3% low and 4% (32 cases, and 1 with no value); Young's modulus 14% low and 20% (32 cases); index 7% high and 11% (18 cases); dielectric constant κ 4% high and 24% (8 cases, and 2 with no value); Tauc gap 22% low and 29% (27 cases). Over amorphous materials of all sorts, they were 1% high and 2% for 50 bond lengths, and 1% high and 13% for 53 coordination numbers. Between like materials the Tauc gap did no better than predicting no change. There were too few cases to judge dielectric constant κ. No formation energy or thermal conductivity was compared.", "properties": {"density": {"bar": "met", "least_change_taken_as_resolved": "10%"}, "Young's modulus": {"bar": "missed, with an error in a change of 20%, against a bar of 13% and 44% for predicting no change", "least_change_taken_as_resolved": "22%"}, "refractive index": {"bar": "missed, with an error in a change of 11%, against a bar of 3.5% and 22% for predicting no change", "least_change_taken_as_resolved": "13%"}, "mean bond length": {"bar": "missed, with an error in a change of 2.7% among films, against a bar of 2% and 22% for predicting no change", "least_change_taken_as_resolved": "4%"}, "mean coordination number": {"bar": "missed, with an error in a change of 13% (15% among films), against a bar of 10% and 69% for predicting no change", "least_change_taken_as_resolved": "17%"}}, "failed": {"Tauc gap, between like materials": "an error in a change of 29%, against a bar of 9% and 24% for predicting no change"}}, "atoms_in_the_cell": {"As": 10, "Ge": 28, "S": 9, "Se": 53}, "density_g_per_cm3": 4.181, "youngs_modulus_gpa": 16.407, "mean_coordination": 2.62, "mean_bond_length_angstrom": 2.376, "formation_energy_ev_per_atom": -0.179, "static_dielectric_constant": 9.069, "refractive_index": 2.571, "tauc_gap_ev": 1.662, "bulk_modulus_gpa": 14.159, "shear_modulus_gpa": 6.277, "electronic_dielectric_constant": 6.398, "hse06_gap_between_levels_at_gamma_ev": 1.702, "failures": [], "structure_from_the_learned_potential": {"cubic_cell_side_angstrom": 14.189, "positions_angstrom": {"As": [[2.414, 4.775, 10.386], [0.234, 8.03, 3.63], [10.53, 5.089, 3.279], [13.483, 10.36, 3.866], [5.514, 7.59, 3.599], [13.752, 11.881, 11.717], [4.71, 13.918, 5.519], [6.986, 8.264, 12.692], [5.981, 1.843, 6.038], [10.559, 2.56, 5.947]], "Ge": [[13.086, 5.986, 11.861], [6.721, 0.523, 2.766], [7.953, 9.877, 1.543], [5.253, 2.28, 0.052], [1.664, 2.384, 0.868], [5.908, 4.927, 9.337], [8.719, 2.457, 0.43], [11.134, 9.852, 13.497], [11.748, 0.499, 5.233], [11.004, 14.149, 8.83], [5.762, 5.286, 5.794], [13.929, 4.681, 8.378], [2.375, 8.655, 2.564], [13.808, 0.711, 13.617], [2.14, 7.882, 13.234], [12.574, 3.944, 5.819], [2.12, 9.953, 5.786], [9.277, 8.209, 7.815], [7.19, 13.718, 8.648], [10.063, 8.522, 4.175], [1.946, 12.0, 9.067], [7.318, 2.303, 11.373], [12.195, 13.542, 2.457], [4.044, 3.714, 2.903], [8.785, 11.184, 8.508], [10.49, 7.4, 11.119], [2.292, 0.542, 10.628], [3.653, 6.815, 10.99]], "S": [[12.4, 5.735, 7.178], [1.0, 7.991, 5.695], [4.693, 1.1, 1.908], [4.174, 6.886, 13.176], [6.88, 3.737, 0.526], [13.455, 0.656, 3.732], [7.172, 4.785, 7.448], [7.023, 4.536, 11.248], [13.973, 2.905, 13.98]], "Se": [[9.611, 6.915, 5.854], [11.6, 10.044, 5.253], [3.008, 12.37, 11.112], [4.154, 3.466, 5.559], [7.338, 9.584, 7.546], [5.394, 7.231, 9.468], [3.609, 6.61, 2.384], [4.083, 3.433, 9.321], [6.304, 12.809, 4.067], [12.746, 7.946, 10.562], [2.111, 8.636, 11.013], [13.802, 0.17, 11.287], [5.628, 0.941, 12.346], [12.547, 13.484, 7.068], [8.169, 0.189, 0.971], [3.359, 3.642, 13.915], [3.646, 10.134, 3.944], [1.716, 3.026, 3.118], [10.778, 2.356, 8.275], [11.688, 0.016, 0.247], [13.905, 11.238, 9.424], [5.809, 10.831, 1.108], [12.868, 4.66, 3.547], [4.788, 7.406, 5.919], [10.795, 9.936, 8.494], [2.071, 9.751, 0.48], [13.168, 3.977, 10.535], [1.824, 14.175, 8.225], [0.262, 2.923, 6.858], [6.82, 5.526, 3.698], [7.274, 1.832, 9.075], [10.657, 3.32, 1.55], [7.774, 12.224, 10.395], [9.184, 9.276, 11.847], [11.398, 11.687, 11.805], [9.055, 13.213, 7.194], [5.962, 10.437, 12.981], [8.04, 9.738, 3.909], [0.55, 11.687, 5.369], [7.533, 2.151, 4.263], [10.301, 13.389, 3.81], [1.602, 6.079, 8.549], [9.256, 6.416, 9.361], [9.443, 2.082, 12.371], [13.276, 11.477, 1.809], [3.113, 10.184, 7.891], [10.909, 5.86, 12.864], [0.482, 6.201, 13.695], [10.841, 7.352, 2.275], [9.618, 11.261, 0.698], [7.654, 7.659, 0.683], [1.605, 0.017, 0.527], [5.252, 12.855, 7.613]]}}, "structure_relaxed_by_dft": {"cubic_cell_side_angstrom": 14.231, "positions_angstrom": {"As": [[2.338, 4.828, 10.446], [0.194, 7.864, 3.676], [10.468, 5.013, 3.404], [13.112, 10.024, 3.576], [5.589, 7.706, 3.579], [13.89, 11.999, 11.8], [4.72, 13.957, 5.629], [7.189, 8.256, 12.732], [5.893, 1.954, 6.056], [10.636, 2.364, 5.861]], "Ge": [[13.151, 6.027, 11.897], [6.653, 0.531, 2.763], [8.176, 9.848, 1.611], [5.231, 2.285, 0.064], [1.622, 2.528, 0.806], [5.816, 4.941, 9.339], [8.703, 2.447, 0.44], [11.83, 10.236, 14.156], [11.895, 0.322, 5.089], [11.23, 14.047, 8.763], [5.792, 5.394, 5.808], [13.905, 4.68, 8.37], [2.301, 8.58, 2.619], [13.701, 0.899, 13.609], [2.149, 7.95, 13.268], [12.586, 3.827, 5.789], [1.879, 10.021, 5.685], [9.315, 8.14, 8.005], [7.34, 13.781, 8.695], [10.064, 8.374, 4.429], [1.893, 12.184, 9.049], [7.259, 2.35, 11.4], [12.319, 13.544, 2.154], [4.015, 3.9, 2.838], [8.856, 11.166, 8.606], [10.519, 7.504, 11.319], [2.333, 0.588, 10.767], [3.614, 6.883, 10.996]], "S": [[12.316, 5.62, 7.152], [1.028, 7.952, 5.729], [4.638, 1.086, 1.89], [4.19, 6.97, 13.158], [6.867, 3.736, 0.556], [13.535, 0.614, 3.533], [7.14, 4.788, 7.501], [6.901, 4.572, 11.277], [14.021, 3.097, 13.88]], "Se": [[9.401, 6.786, 6.048], [11.778, 9.552, 5.523], [3.047, 12.431, 11.081], [4.108, 3.612, 5.535], [7.397, 9.558, 7.7], [5.329, 7.251, 9.435], [3.705, 6.639, 2.326], [3.978, 3.459, 9.348], [6.282, 12.888, 4.134], [12.769, 8.021, 10.672], [2.065, 8.704, 11.034], [13.834, 0.242, 11.311], [5.61, 0.944, 12.384], [12.705, 13.4, 6.965], [8.158, 0.176, 1.007], [3.396, 3.728, 13.926], [3.589, 10.086, 3.964], [1.691, 3.194, 3.06], [10.817, 2.177, 8.209], [11.52, 0.434, 0.183], [13.933, 11.368, 9.476], [5.989, 10.72, 1.147], [12.831, 4.579, 3.536], [4.819, 7.519, 5.882], [10.838, 9.888, 8.695], [2.091, 9.748, 0.544], [13.149, 4.012, 10.55], [1.89, 0.188, 8.339], [0.277, 2.927, 6.859], [6.904, 5.618, 3.742], [7.335, 1.864, 9.098], [10.619, 3.287, 1.641], [7.876, 12.308, 10.474], [9.254, 9.373, 12.045], [11.581, 11.637, 12.055], [9.151, 13.153, 7.217], [6.195, 10.491, 13.067], [8.105, 9.697, 3.994], [0.29, 11.529, 4.794], [7.454, 2.161, 4.298], [10.574, 13.095, 3.685], [1.51, 6.125, 8.603], [9.32, 6.39, 9.589], [9.384, 2.147, 12.39], [13.558, 11.842, 1.061], [3.026, 10.494, 7.704], [11.029, 5.884, 12.995], [0.536, 6.237, 13.716], [10.764, 7.253, 2.448], [9.766, 11.358, 0.82], [7.851, 7.641, 0.695], [1.394, 0.162, 0.562], [5.371, 12.902, 7.712]]}}, "run_times": ["melt and quench on a learned NEP in LAMMPS, and an anneal on PET-MAD-S 1.6, 6 runs (100 atoms): 958 to 1,027 s each on 4 vCPUs (AMD EPYC).", "r²SCAN+rVV10 relaxation in VASP, 6 runs (100 atoms): 809 to 1,643 s each on 16 vCPUs (AMD EPYC).", "r²SCAN response to a field in VASP, 4 runs (100 atoms): 1,312 to 2,097 s each on 16 vCPUs (AMD EPYC, Intel Xeon).", "r²SCAN+rVV10 force constants in VASP, 4 runs (100 atoms): 460 to 775 s each on 16 vCPUs (AMD EPYC, Intel Xeon).", "r²SCAN+rVV10 elastic constants in VASP, 6 runs (100 atoms): 774 to 3,764 s each on 16 vCPUs (AMD EPYC, Intel Xeon).", "HSE06 levels in VASP, 4 runs (100 atoms): 168 to 296 s each on 16 vCPUs (AMD EPYC).", "r²SCAN optical spectrum in VASP, 4 runs (100 atoms): 418 to 933 s each on 16 vCPUs (AMD EPYC, Intel Xeon)."]}